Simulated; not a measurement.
{"formula": "AlSb0.255As0.745", "space_group": "F-43m", "property": "random alloy", "of": {"alloy": "AlSb1-xAsx", "x": 0.745}, "method": {"name": "r²SCAN+rVV10 on a special quasirandom cell of 110 atoms, at 0 K and without the entropy of mixing; the gap is HSE06's without spin–orbit coupling, self-consistent on one k-point, plus what a dense mesh adds in the end members, and with degenerate band edges averaged", "program": "The DFT code, and icet 4.0 for the arrangement", "known_error": "In our tests on 14 alloys of tetrahedral semiconductors, the gap (with spin–orbit coupling, where that was calculated) was on average 0.2 eV narrower than the measured one (mostly at low temperature); outside the nitrides the bowing was on average 0.1 eV off, and usually too small; and six alloys' interaction parameters lay on average 0.03 eV from those fitted to phase diagrams, usually above."}, "notes": ["The distances are means over each shared site's 4 nearest atoms.", "The formation energy is relative to fcc Al, grey As and rhombohedral Sb.", "Our list of phases has no other structure of this formula, so none was compared.", "Coordinates of k are in the reciprocal axes of the conventional cell."], "values": {"band_gap_eV": 1.88, "band_gap_with_spin_orbit_eV": 1.75, "gap_type": "indirect", "valence_top_at": "Γ", "conduction_bottom_at": "near k = (0.89, 0, 0)", "least_direct_gap_eV": 2.31, "bowing_at_this_x_eV": 0.93, "end_members_gaps_in_this_structure_eV": {"AlSb": 1.76, "AlAs": 2.15}, "mixing_energy_meV_per_atom": 22.5, "interaction_parameter_eV_per_shared_site": 0.237, "formation_energy_eV_per_atom": -0.491, "density_g_per_cm3": 3.9, "volume_Å3_per_atom": 24.24, "volume_above_vegards_law_percent": -0.1, "mean_nearest_neighbour_distances_Å": {"Al–Sb": 2.62, "Al–As": 2.47}}, "structure": {"cell": {"a": 5.788}, "sites": [["Al", "4a", 0, 0, 0], [{"Sb": 0.255, "As": 0.745}, "4c", 0.25, 0.25, 0.25]], "relaxed_in": "r²SCAN+rVV10", "starting_structure": "one between the relaxed AlSb and AlAs, both begun in the structure of AlSb, which is a measured one from the Crystallography Open Database"}, "ground_state": {"method": "r²SCAN+rVV10", "program": "dft", "energy_above_hull_meV_per_atom": 22}, "notes_on_the_results": {"notes": ["The gap with spin–orbit coupling is HSE06's, less the 0.13 eV that the coupling takes from r²SCAN+rVV10's gap in this cell.", "The structure is the supercell's average, in AlSb's symmetry, and the atoms lie up to 0.24 Å from its sites. A learned potential took the relaxation's first steps, and DFT finished it."]}, "run_times": {"this_property": ["r²SCAN+rVV10 single point, 7 runs (2 atoms): from 2 s (9×9×9 k-mesh) to 8 s (6×6×6 k-mesh, spin-polarised) on 4 vCPUs, summing to 33 s.", "r²SCAN+rVV10 relaxation, 2 runs (2 atoms, 6×6×6 k-mesh, 4 steps): 4 to 6 s each on 4 vCPUs.", "r²SCAN+rVV10 relaxation (110 atoms, 2×2×2 k-mesh, 4 steps): 24 min on 16 vCPUs (Intel Xeon).", "r²SCAN+rVV10 single point with band energies, 8 runs (2 atoms): from 1 s (6×6×6 k-mesh, bands at 52 k-points) to 3 s (55 k-points, bands at 5 k-points) on 4 vCPUs, summing to 15 s.", "r²SCAN+rVV10 single point with band energies (110 atoms, 1 k-point, bands at 8 k-points): 7.6 min on 16 vCPUs (Intel Xeon).", "r²SCAN+rVV10+SOC single point with band energies, 4 runs (2 atoms): from 6 s (55 k-points, bands at 5 k-points) to 14 s (5×5×5 k-mesh, bands at 9 k-points) on 4 vCPUs, summing to 38 s.", "r²SCAN+rVV10+SOC single point with band energies (110 atoms, 1 k-point, bands at 2 k-points): 26 min on 32 vCPUs (Intel Xeon).", "The learned potential PET-MAD, first guess at the structure, which DFT may not use (2 atoms): 12 s on 4 vCPUs (Intel Xeon).", "The learned potential PET-MAD, relaxations of the shaken end members, with the choice of their supercell (110 atoms): 40 s on 4 vCPUs (Intel Xeon).", "HSE06 single point with band energies, 4 runs (2 atoms, bands at 5 k-points): from 7 s (6×6×6 k-mesh) to 26 s (55 k-points) on 16 vCPUs, summing to 62 s.", "icet and the learned potential PET-MAD, search for a special quasirandom structure, and its relaxation to start DFT from (110 atoms): 60 s on 4 vCPUs (AMD EPYC).", "HSE06 single point with unfolded bands (110 atoms, 1 k-point, bands at 3 k-points): 31 min on 32 vCPUs (Intel Xeon).", "Together these used 39 vCPU-hours.", "Of these, the runs added for a random alloy's supercell used 39 vCPU-hours.", "Its runs, timed or not, include those on its pure end members."]}}